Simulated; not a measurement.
{"formula": "SnNb2F11", "space_group": "Ibam", "property": "Mössbauer parameters", "of": {"nucleus": "119Sn"}, "method": {"name": "r²SCAN", "program": "dft", "known_error": "In our tests its isomer shifts missed 27 measured ones by 0.12 mm/s on average, and its splittings were typically a quarter off, and too large for tin(II)."}, "notes": ["The parameters are for atoms at rest. Velocities are for the γ ray of 23.87 keV. The splitting has the sign of eQVzz, for the excited level's tabulated quadrupole moment Q of −132 mb (Stone, IAEA, INDC(NDS)-0833, 2021).", "The hyperfine field rests on the calculated magnetic order, leaves out its orbital and dipolar parts, and isn't given as a value. At Sb in Pd₂MnSb it was 15% too large (Phys. Rev. C 13, OSTI 7362589).", "The isomer shift is against CaSnO₃ or SnO₂, from the density at the nucleus by a straight line that is fitted to the measured shifts of 27 sites. How well it ranks similar crystals hasn't been tested.", "Spin–orbit coupling is left out, which can move the gradients at and beside Sn. In our tests it moved some heavy elements' by next to nothing, and Bi's in Bi₂Se₃ by over half.", "The gradients are those of the magnetic state, whose order, uneven filling of the orbitals or slight distortion can give a site a gradient or an asymmetry that the structure's symmetry forbids.", "The remaining notes are on the crystal's structure and ground state.", "Without a U, r²SCAN can turn an insulating oxide or halide with moments into a metal.", "r²SCAN can give a metal moments that are too large, or that the real one lacks, and can choose the wrong order."], "caution": "The crystal's structure or ground state is in some doubt; see the notes after the results.", "values": {"sites": {"Sn": {"isomer_shift_mm_per_s": 4.77, "quadrupole_splitting_mm_per_s": 0.12, "Vzz_1e21_V_per_m2": -1.39, "asymmetry": 0.18, "Vzz_axis": "along b", "contact_hyperfine_field_T": null}}}, "structure": {"cell": {"a": 7.693, "b": 10.001, "c": 11.108}, "sites": [["Sn", "4a", 0, 0, 0.25], ["Nb", "8j", 0.1312, 0.3202, 0], ["F", "4d", 0.5, 0, 0], ["F", "8j", 0.1336, 0.7179, 0], ["F", "16k", 0.0995, 0.1922, 0.1298], ["F", "16k", 0.2452, 0.0758, 0.3792]], "relaxed_in": "r²SCAN", "starting_structure": "a calculated one from the Alexandria database"}, "ground_state": {"method": "r²SCAN", "program": "dft", "energy_above_hull_meV_per_atom": 43, "magnetic_order": "ferromagnetic", "kind_of_order_is_decided_in_this_method": false}, "notes_on_the_results": {"notes": ["At Sn the calculation gives a contact hyperfine field of −1.8 T, counted as positive along the crystal's net spin moment.", "By Löwdin's projections, Sn's valence shell holds 1.91 s and 0.81 p electrons, of which the p orbital along the axis of Vzz holds 0.28 electrons, and the two across it 0.26 each on average. These counts move charge from anions to cations, so they compare only between sites with like neighbours, and to about 0.03 electron. In our tests an imbalance of under 0.2 electron followed the gradient poorly. In a few test crystals an s electron was worth about +3.6 mm/s of shift, and a p electron −0.4.", "The remaining notes are on the crystal's structure and ground state.", "The magnetic order is undecided, since the lowest states are too close to rank with confidence."]}, "run_times": {"this_property": ["r²SCAN single point with electric field gradients, 2 runs (28 atoms, spin-polarised): 33 s (144 k-points) and 52 s (256 k-points) on 16 vCPUs (AMD EPYC).", "r²SCAN single point (28 atoms, 256 k-points, spin-polarised): 82 s on 16 vCPUs (AMD EPYC).", "Together these used 45 vCPU-minutes."]}}